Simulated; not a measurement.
{"film": "amorphous In–Ga–Zn oxide (In:Ga:Zn = 3:2:1)", "defect": "a doubly ionised oxygen vacancy", "series": "Oxygen vacancies in whole cells of amorphous In–Ga–Zn oxides, from film to film", "method": "Plane-wave PAW DFT in our DFT code, at the one k-point (¼, ¼, ¼) and at the film's own fixed lattice. r²SCAN found the structures, with the middle of a smooth cutoff at 330 eV in the searches and then at 540 eV. HSE06, DD-PBE0 and HISS are single points at those structures, at 510 eV. DD-PBE0 has 1/ε∞ = 0.267 of exact exchange, by the film's calculated ε∞, and HISS is a double range-separated hybrid. An even number of electrons was relaxed without spin, and then tested for a lower magnetic state in r²SCAN, but not in the hybrids. \"HSE06, relaxed\" has each structure converged again in HSE06. The search alone was at the k-point (½, ½, ½). A site is named by the metals about its O in the perfect film. A vacancy's site is the O's place that is left over when all O are matched to those by the least movement. The vacancy was relaxed at every O, and again with each near O halfway into it. Further starts came from a learned potential, which relaxed nine hard shakes at every O, and annealed the 16 lowest sites for 16 ps at up to 900 K. The neutral vacancy was relaxed at every O and about the lowest ionised forms, with metals drawn together, but had no anneal of its own, which may raise the level. A neutral form counts only if it keeps its electrons, though one that gives them to the conduction band may lie lower. A minimum or a hop wasn't kept if its atoms that move over 0.5 Å (16 or more, for a neutral form) form a chain across the cell, and so join their own images. A glass can relax for good when it's disturbed. So at low or limiting minima the defect was undone and the film relaxed, and any gain of over 0.05 eV was added back there, and at each minimum that is nearer to that film than to the first. That test can miss a gain, so a low site may still owe some of its depth to one. It can also find a gain that a form hadn't taken, which puts that form too high. A vacancy's O was put back in its own place and in other holes, 24 of them for the lowest sites. A minimum's chain across the cell was counted from the first film. But once the search had ended, up to two refused minima of charge +2 were tested further, if they lay over 0.05 eV under the lowest and had no chain as counted from a film that had relaxed for good. Each was kept if it stayed that low after more tests for a gain, and also after allowing for its change against plain vacancies in a cell four times as large. A gain that those tests found was also added back at any kept minimum that is nearer to its film than to every earlier one. The table's energies are r²SCAN single points at 540 eV on the search's structures. An O's lowest minimum may also be one that the search for hops came upon, and the low sites were searched hardest. The cell's lowest were relaxed again at 540 eV. A linear fit of ours, of the hybrids' energies to interatomic distances, then picked any further minima of charge +2 that a hybrid might put under the lowest, and up to three of those were converged too. One was passed over if it lay in another relaxed film, or if its own or a neighbour's undoing showed a gain in r²SCAN, or by that fit one of over half its depth in a hybrid. No value is the fit's. A formation energy has the Fermi level at the same method's conduction edge, with the atoms at rest, counts O from ½O₂ and H from ½H₂, and has Kumagai and Oba's correction for a charge's images, as the mean over the cell's converged structures at that charge. The level is the Fermi level at which the lowest forms that were found at the two charges tie, wherever they lie in the cell. It's counted from that edge, so one in the gap is negative. Lengths, charges and harmonic wavenumbers are r²SCAN's. In, Ga and Zn count as bonded to O within 2.65, 2.35 and 2.5 Å, and to H within 2.45, 2.2 and 2.25. A bond to O is broken or made if it passes that by 0.15 Å on both sides.", "film's_making": "The film is modelled by 8 cubic, periodic and stoichiometric cells of 174 atoms, with no surface and no hydrogen of their own. A learned potential cooled each from a melt, at 10 K/ps from 1,900 to 700 K, at no pressure. r²SCAN relaxed the cells to zero pressure, though a cube keeps a shear stress of about 1 GPa, and aged them: it put a vacancy (neutral, and +2) or a proton at each O, or a hydride beside each metal atom, relaxed, undid that and relaxed again, and kept any form that was over 0.04 eV lower with no O–O or metal–metal bond. A wider search can still find lower ones. A sputtered or ALD film isn't made so, and its structure may differ.", "known_errors": "In six cells of different compositions, r²SCAN's search for the ionised vacancy went on with more starts at every O, about 65% more hops and a longer anneal at 1,000 K, which lowered the lowest site in two, by 0.05 and 0.15 eV (2 and 10% of the long-range barrier). None of those cells was of lowered density. A minimum that is nearer to several relaxed films than to the first takes the greatest of their gains, which may be too much. At the search's own sites every method takes r²SCAN's gain, which the lowest has in about a third of the cells. Some of a site's depth in a hybrid may be a gain of the film's that r²SCAN lacks. The remaining tests were of defects at single sites in such films. Forms in five compositions were relaxed again in cells eight times as large, in r²SCAN at the lower cutoff and with no new search. Some bare vacancies then gave their electrons to the band, and fell by 0.4 to 1.5 eV (30% of r²SCAN's gap or more), so the small cell can hold forms that a film wouldn't. They were all three neutral ones whose filled level lay within 0.3 eV of the conduction edge, three of 13 from there to 0.7, and seven of nine at +1 within 0.6, but none of 13 deeper forms. With electrons kept at the defect, 39 levels moved by 0.05 eV (root mean square; 4% of that gap), and 81 formation energies by 0.06, but 20 others, in which more than five atoms move over 0.5 Å, by 0.18 (15%). At the same structures, 16 r²SCAN levels differed in VASP by 0.04 eV, and 40 formation energies by 0.07 (root mean squares; 3 and 5% of the gap). From each method's conduction edge, 29 levels lay on average 0.57 eV higher in r²SCAN than in the RPA with G₀W₀'s edge, and 0.40 higher in HSE06 (19 and 14% of G₀W₀'s gap). DD-PBE0's and HISS's differed from the RPA's by 2 and 5% of it (root mean squares), though their gaps are 17% wider.", "lab_check": "We found no measured thermodynamic level or formation energy of this defect in an amorphous film, so those and their trends with composition are unchecked. In crystalline ZnO, each method makes the vacancy deep, with no stable +1 charge, as is observed. Its filled level's depth there was 32% (1.0 eV) less than its absorption peak's energy in HSE06, which misses our bar of 0.8 eV, and 9 to 11% less in DD-PBE0 and HISS. With no bar set, 53 neutral vacancies' filled levels in amorphous InGaZnO₄ were compared with the mean optical depths of states in two sorts of transistor, which were put down to vacancies only by comparison with DFT. On average HSE06's were 17 and 31% too shallow, DD-PBE0's 36 and 13% too deep, and HISS's within 15%. HSE06's gap of amorphous InGaZnO₄ is 21% under measured ones, and DD-PBE0's and HISS's are 8 to 9% over.", "cell": {"name": "cell 1", "atoms": "In36 Ga24 Zn12 O102", "side_Å": 13.07, "film's_density_g/cm³": 6.15, "defects_per_cm³": "4e+20"}, "table_in_r²SCAN": {"columns": "the O that was taken out and its metals; after a plain relaxation, the O whose place is vacant, the furthest move of an atom in Å and the energy; and the energy of the lowest minimum that was found with the first O's place vacant. Energies are in eV, over the table's lowest.", "rows": ["72 Ga2Zn2 72 1.3 1.96 1.96", "73 In2Ga 73 1.0 1.18 1.14", "74 In2Zn 74 1.3 1.49 1.49", "75 In3Zn 75 1.0 2.17 1.99", "76 In3Zn 76 0.9 1.02 1.02", "77 In3 77 0.9 0.31 0.31", "78 In3Ga 78 0.8 0.80 0.07", "79 Ga2 77 2.7 0.31 1.79", "80 In2Ga2 80 0.8 2.57 2.36", "81 InGa2Zn 81 0.9 2.26 2.26", "82 Ga2Zn 82 0.5 1.41 0.61", "83 In3 83 0.7 1.47 0.95", "84 InGa2 94 1.6 0.67 1.34", "85 In2Ga 90 2.2 1.08 none", "86 In3Ga 111 1.9 1.19 1.85", "87 In3 87 0.8 1.71 1.71", "88 In4 88 0.5 0.54 0.54", "89 InGaZn2 89 0.6 1.29 1.29", "90 In3Zn 90 0.8 0.40 0.00", "91 InGaZn 91 0.6 1.98 1.98", "92 Ga3 92 1.1 1.93 1.93", "93 In3Ga 93 0.8 1.51 1.51", "94 In2Ga 94 0.7 0.56 0.56", "95 InGaZn 95 0.6 1.68 1.35", "96 In3Ga 96 0.8 0.64 0.57", "97 InGaZn 97 0.9 0.60 0.37", "98 In2Ga 98 1.2 1.86 1.86", "99 In4 99 0.5 1.14 0.91", "100 In3Ga 100 0.7 1.83 1.83", "101 InGaZn 101 1.3 0.37 0.37", "102 In3Zn 102 1.1 1.32 1.13", "103 In2Ga 103 1.0 0.44 0.30", "104 In3Ga 104 0.5 0.36 0.32", "105 In2Ga 105 1.0 2.17 1.39", "106 In2Ga2 106 1.4 1.65 1.65", "107 In3Zn 107 0.8 0.69 0.64", "108 In3 172 2.3 1.02 1.37", "109 In2GaZn 109 1.1 1.90 1.36", "110 In2Ga 110 1.3 1.06 0.83", "111 InGa2 111 0.6 0.97 0.91", "112 In2GaZn 112 0.5 1.02 0.73", "113 In2Zn 113 1.2 0.75 0.68", "114 In3Zn 114 1.3 0.33 0.33", "115 In2Ga 115 1.2 0.99 0.99", "116 In4 114 1.7 0.33 none", "117 In3 117 0.6 1.19 0.95", "118 Ga2Zn 146 1.6 1.07 none", "119 InGaZn 119 0.9 1.22 0.98", "120 In2GaZn 120 0.5 0.40 0.32", "121 In2Ga 121 1.5 1.98 1.98", "122 In3 122 1.0 1.05 1.05", "123 InGaZn2 123 1.0 1.97 1.97", "124 In2Ga 104 2.2 0.32 none", "125 In3Ga 104 2.2 0.36 none", "126 InGaZn 126 0.8 0.72 0.68", "127 In2Zn2 127 1.3 1.51 1.46", "128 Ga2Zn2 128 0.7 1.92 1.92", "129 InGaZn 129 0.8 0.19 0.19", "130 In2Ga 130 1.1 1.04 0.92", "131 In2Ga 131 1.1 2.19 2.19", "132 In2GaZn 132 1.3 1.11 0.94", "133 InGa2Zn 146 2.1 0.74 none", "134 InGaZn2 134 0.7 2.24 2.24", "135 In2Ga2 135 0.9 1.04 1.04", "136 In2Ga2 136 1.2 1.36 1.36", "137 InGa2 77 1.9 0.31 0.61", "138 In2Ga 138 1.1 1.84 1.84", "139 In3Ga 139 0.6 0.78 0.78", "140 In2Ga2 140 0.9 0.94 0.94", "141 In2Ga2 141 0.9 2.09 2.09", "142 In2Ga 151 2.7 1.24 1.86", "143 InGa2Zn 143 0.5 1.12 1.08", "144 InGaZn2 120 2.6 0.40 1.37", "145 In2Zn 145 1.2 0.54 0.38", "146 InGa2 146 0.8 0.74 0.60", "147 In2Ga 147 0.5 2.26 1.46", "148 InGa2 148 0.9 1.95 1.83", "149 InGaZn 149 1.4 1.45 1.45", "150 In2Ga 150 1.3 1.55 1.53", "151 In3 151 0.5 1.24 1.13", "152 In2GaZn 152 0.7 0.76 0.63", "153 InGaZn 153 1.4 0.52 0.31", "154 In3Ga 154 0.9 1.73 1.73", "155 Ga3 155 1.4 1.64 1.20", "156 In3 156 1.0 0.36 0.15", "157 In2GaZn 157 1.1 2.04 2.04", "158 InGaZn 158 0.9 2.04 1.97", "159 In2Ga2 159 0.5 1.24 1.24", "160 In2Ga 160 0.9 1.46 1.25", "161 In2Zn 161 0.6 0.66 0.66", "162 InGa2Zn 162 1.5 1.14 0.88", "163 In2Zn2 163 0.5 1.67 1.33", "164 In3Ga 130 2.4 1.04 1.39", "165 In3Ga 165 0.8 1.66 1.66", "166 In3Zn 166 1.1 0.52 0.49", "167 In2Ga 167 1.0 1.81 1.49", "168 In2GaZn 110 2.0 1.06 2.23", "169 InGa2 169 1.1 0.95 0.51", "170 In2Ga 170 0.7 1.07 1.07", "171 InGa2Zn 171 0.8 0.33 0.33", "172 In3Zn 172 0.6 1.02 1.02", "173 In3Ga 173 0.6 2.17 1.55"], "after_a_plain_relaxation": {"mean_eV": 1.19, "standard_deviation_eV": 0.6, "mean_by_metals_eV": {"In4": "0.67 at 3 sites", "In2Zn": "0.86 at 4 sites", "InGa2": "0.93 at 6 sites", "In3Zn": "0.93 at 8 sites", "In3": "1.04 at 8 sites", "InGaZn": "1.08 at 10 sites", "InGa2Zn": "1.12 at 5 sites", "In3Ga": "1.17 at 12 sites", "In2GaZn": "1.18 at 7 sites", "In2Ga": "1.37 at 19 sites", "InGaZn2": "1.48 at 4 sites", "In2Ga2": "1.55 at 7 sites"}}}, "cell's_gap_eV": {"r²SCAN": 1.32, "HSE06": 2.41, "DD-PBE0": 3.26, "HISS": 3.31, "HSE06, relaxed": 2.5}, "lowest_at_charge_+2": [{"site": "O 90 (In3Zn)", "its_metals_in_the_perfect_film_(and_how_many_O_each_has)": "Zn at 2.02 Å (4 O), In at 2.16 Å (5 O), In at 2.21 Å (6 O), In at 2.34 Å (5 O)", "film's_change": {"furthest_move": "Zn by 1.93 Å", "move_over_0.5_Å": "1 Zn, 15 O, 5 In and 1 Ga", "bonds_broken": "6 In–O, 2 Ga–O and 3 Zn–O", "bonds_made": "6 In–O, 1 Ga–O and 3 Zn–O"}, "atoms_within_3.5_Å_xyz": "In -0.87 -1.34 0.80; O -1.38 0.62 1.09; Zn -1.18 1.87 -0.33; O -0.97 -1.66 -1.36; O 0.99 -2.21 0.64; O 1.56 0.57 2.06; O -1.13 1.04 -2.17; In 0.30 -0.56 -2.61; In 2.58 -0.89 0.87; O 3.26 0.32 -0.69; O -0.49 -1.49 2.98; O 0.00 3.36 -0.49; O 1.83 -2.08 -2.05; Ga 0.51 0.01 3.46", "formation_energy_eV": {"r²SCAN": 2.15, "HSE06": 2.06, "DD-PBE0": 2.79, "HISS": 2.86, "HSE06, relaxed": 2.16}}, {"site": "O 78 (In3Ga)", "its_metals_in_the_perfect_film_(and_how_many_O_each_has)": "Ga at 1.85 Å (4 O), In at 2.15 Å (5 O), In at 2.34 Å (6 O), In at 2.46 Å (6 O)", "film's_change": {"furthest_move": "O by 1.96 Å", "move_over_0.5_Å": "16 O, 1 Zn, 5 In and 2 Ga", "bonds_broken": "8 In–O, 1 Ga–O and 3 Zn–O", "bonds_made": "6 In–O, 1 Ga–O and 2 Zn–O"}, "atoms_within_3.5_Å_xyz": "O -1.00 -1.31 -0.56; O 0.32 1.51 1.42; In -0.68 -1.62 1.53; In -0.71 2.36 -0.29; In 2.18 1.16 0.57; Ga 0.44 -2.41 -1.08; O 1.02 -2.56 0.70; O 2.81 -0.55 -0.30; O 1.40 2.35 -1.06; O -0.99 1.82 -2.29; O -2.60 2.00 0.45; O -2.63 -0.87 1.89; O 1.49 -1.85 -2.48", "formation_energy_eV": {"r²SCAN": 2.23, "HSE06": 2.15, "DD-PBE0": 2.88, "HISS": 2.96, "HSE06, relaxed": 2.24}}, {"site": "O 129 (InGaZn)", "its_metals_in_the_perfect_film_(and_how_many_O_each_has)": "Ga at 1.86 Å (5 O), Zn at 1.97 Å (4 O), In at 2.16 Å (6 O)", "film's_change": {"furthest_move": "Zn by 0.84 Å", "move_over_0.5_Å": "1 Zn and 3 O", "bonds_broken": "2 In–O and 1 Ga–O"}, "atoms_within_3.5_Å_xyz": "O -0.20 1.97 -0.44; Ga 1.43 1.69 0.44; In -2.09 1.12 -0.56; O -2.43 -0.95 -0.46; O 0.09 -1.69 -2.15; Zn -0.47 -1.83 2.09; O 2.79 0.44 0.53; Ga 0.03 -0.04 -3.00; O 1.82 0.24 -2.43; O 0.86 2.18 2.07; Ga 2.29 -1.49 -1.55; O 2.08 -2.35 0.07; O 1.14 -1.21 2.73; O -1.46 0.92 -2.69; O -2.42 1.67 1.46; O -2.15 -1.00 2.33", "formation_energy_eV": {"r²SCAN": 2.35, "HSE06": 2.4, "DD-PBE0": 3.15, "HISS": 3.24, "HSE06, relaxed": 2.48}}], "lowest_at_charge_0,_from_222_starts": [{"site": "O 151 (In3)", "trapped_electrons": {"of_the_highest_filled_level": "In with 3 O has 23% (and gains 0.71 e), In with 5 O has 14% (and gains 0.40 e)", "closest_of_those_metals": "In–In at 2.85 Å, against 3.43 in the perfect film"}, "film's_change": {"furthest_move": "In by 0.37 Å"}, "atoms_within_3.5_Å_xyz": "In 0.78 0.14 -1.52; In 0.19 -1.84 0.45; In 0.28 2.18 0.96; O 0.75 2.21 -1.03; O -1.23 -1.13 2.06; O 1.86 -1.51 1.83; O -0.03 1.24 2.78; O -2.98 -0.24 -0.60; O -2.08 1.86 1.25; O 2.41 1.47 1.54; O -1.73 -2.73 -0.14; O 2.93 0.08 -1.37; Ga -1.83 0.55 2.67; O -1.27 -1.20 -2.89", "formation_energy_eV": {"r²SCAN": 2.56, "HSE06": 2.33, "DD-PBE0": 2.37, "HISS": 2.74, "HSE06, relaxed": 2.34}}, {"site": "O 108 (In3)", "trapped_electrons": {"of_the_highest_filled_level": "In with 4 O has 26% (and gains 0.76 e), In with 5 O has 12% (and gains 0.38 e)", "closest_of_those_metals": "In–In at 2.90 Å, against 3.64 in the perfect film"}, "film's_change": {"furthest_move": "In by 0.50 Å", "bonds_broken": "1 In–O"}, "atoms_within_3.5_Å_xyz": "In 0.07 0.44 1.45; In 1.35 -0.95 -0.75; In -1.27 0.25 -1.96; O -0.56 -1.99 -1.47; O 0.81 0.36 -2.43; O -1.35 2.30 -1.13; O -0.05 2.61 1.55; O -2.33 1.26 1.54; O 2.01 0.84 2.32; O -3.03 -0.18 -1.01; O 1.69 -2.48 1.10; O -0.07 -0.92 3.17; O 3.36 -0.50 0.06", "formation_energy_eV": {"r²SCAN": 2.81, "HSE06": 2.55, "DD-PBE0": 2.59, "HISS": 2.96, "HSE06, relaxed": 2.54}}], "level_(+2/0)_from_the_conduction_edge_eV": {"r²SCAN": 0.2, "HSE06": 0.13, "DD-PBE0": -0.21, "HISS": -0.06, "HSE06, relaxed": 0.09}, "methods_agree_on_its_sign": false, "notes": ["The defect was undone at 48 minima of charge +2, and the film gained under 0.05 eV at each."], "run_times": ["rough r²SCAN relaxations of a search, in our DFT code, 92 runs (173 atoms): 222 to 953 s each on 8 vCPUs (AMD EPYC, Intel Xeon).", "relaxations with a learned potential, and not DFT, 2 runs (173 atoms): 92 to 94 s each on one shared H100.", "anneals by molecular dynamics, and relaxations with a learned potential, and not DFT, 2 runs (173 atoms): 295 to 355 s each on one shared H100.", "rough r²SCAN relaxations of a search, in our DFT code, 35 runs (173 to 174 atoms): 8 to 49 s each on one H200.", "r²SCAN single points at the search's sites, with the search for lower states, in our DFT code, 7 runs (173 atoms): 16 to 104 s each on one H200.", "r²SCAN relaxation and single point, in our DFT code, 8 runs (173 to 174 atoms): 12 to 15 s each on one H200.", "single points in HSE06, DD-PBE0, HISS, with the search for lower states, in our DFT code, 18 runs (173 to 174 atoms): 37 to 94 s each on one H200.", "HSE06 relaxation and single point, in our DFT code, 8 runs (173 to 174 atoms): 20 to 24 s each on one H200.", "single points in r²SCAN, HSE06, DD-PBE0, HISS, with the search for lower states, in our DFT code (174 atoms): 121 s on one H200.", "single points in HSE06, with the search for lower states, in our DFT code (174 atoms): 51 s on one H200.", "the whole cell's rough r²SCAN force constants, by finite differences, in our DFT code, 15 runs (173 atoms): 120 to 152 s each on one H200.", "r²SCAN saddle search and single point, in our DFT code, 10 runs (173 atoms): 13 to 28 s each on one H200.", "HSE06 saddle search and single point, in our DFT code, 10 runs (173 atoms): 27 to 39 s each on one H200.", "the molecule O₂ in each method, in our DFT code (2 atoms): 291 s on 8 vCPUs (AMD EPYC).", "r²SCAN saddle search and single point, in our DFT code, 13 runs (173 atoms): 209 to 674 s each on 8 vCPUs (AMD EPYC, Intel Xeon).", "single points in HSE06, DD-PBE0, HISS, with the search for lower states, in our DFT code, 13 runs (173 atoms): 39 to 97 s each on one H100.", "HSE06 saddle search and single point, in our DFT code, 12 runs (173 atoms): 29 to 61 s each on one H100.", "the whole cell's rough r²SCAN force constants, by finite differences, in our DFT code, 13 runs (173 atoms): 132 to 211 s each on one H100."]}